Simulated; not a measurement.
{"formula": "Rb6Au2OCl2", "space_group": "C2/m", "property": "electric field gradients and quadrupole couplings", "method": {"name": "r²SCAN+rVV10", "program": "dft", "known_error": "These runs use's own PAW data, which differ from the ground state's."}, "notes": ["The gradients are for atoms at rest. Vzz is the tensor's principal value of largest size. A coupling is the size of eQVzz/h, for the isotope's tabulated quadrupole moment Q (Stone, IAEA, INDC(NDS)-0833, 2021). A site's number counts its element's sites in the structure's order.", "Spin–orbit coupling is left out, which can move the gradients at and beside Au. In our tests it moved some heavy elements' by next to nothing, and Bi's in Bi₂Se₃ by over half.", "The remaining notes are on the crystal's structure and ground state.", "In our tests on compounds of Rh, Ir, Pd, Pt or Au with oxygen or a halogen, the gap in r²SCAN+rVV10 was typically 30 to 50% narrower than HSE06's, which may itself be too wide."], "values": {"sites": {"Rb1": {"Vzz_1e21_V_per_m2": -2.08, "asymmetry": 0.5, "isotope": "87Rb", "quadrupole_coupling_size_MHz": 6.71, "highest_NQR_line_MHz": 3.49}, "Rb2": {"Vzz_1e21_V_per_m2": -6.63, "asymmetry": 0.77, "isotope": "87Rb", "quadrupole_coupling_size_MHz": 21.4, "highest_NQR_line_MHz": 11.7}, "Au": {"Vzz_1e21_V_per_m2": -3.19, "asymmetry": 0.56, "Vzz_axis": "at 53° to its shortest bond (to Rb)", "isotope": "197Au", "quadrupole_coupling_size_MHz": 42.2, "highest_NQR_line_MHz": 22.2}, "O": {"Vzz_1e21_V_per_m2": 0.54, "asymmetry": 0.55, "isotope": "17O", "quadrupole_coupling_size_MHz": 0.332, "highest_NQR_line_MHz": 0.095}, "Cl": {"Vzz_1e21_V_per_m2": 0.53, "asymmetry": 0.19, "isotope": "35Cl", "quadrupole_coupling_size_MHz": 1.04, "highest_NQR_line_MHz": 0.522}}}, "structure": {"cell": {"a": 8.058, "b": 13.209, "c": 8.183, "beta": 108.73}, "sites": [["Rb", "4i", 0.2017, 0, 0.289], ["Rb", "8j", 0.211, 0.1495, 0.7034], ["Au", "4g", 0, 0.1883, 0], ["O", "2c", 0, 0, 0.5], ["Cl", "4h", 0, 0.3416, 0.5]], "relaxed_in": "r²SCAN+rVV10", "starting_structure": "a calculated one from the Alexandria database"}, "ground_state": {"method": "r²SCAN+rVV10", "program": "dft", "energy_above_hull_meV_per_atom": 72, "magnetic_order": "none"}, "notes_on_the_results": {"notes": ["By Löwdin's projections in the DFT code, Au's d orbitals hold 9.96 electrons, and dxy + dx²−y² − (dxz + dyz)/2 − dz² is 0.00, with z along the axis of Vzz. These counts move charge from anions to cations, so they compare only between sites with like neighbours, and to about 0.03 electron. A positive imbalance makes Vzz more positive, but uneven p orbitals, which aren't counted, often outweigh it.", "The gradient at Au is less sure than the known error says. Those of linear gold(I) were 11 to 38% too small, and those of square-planar gold(III) up to 1.9 mm/s off, most of all where the measured one is near zero."]}, "run_times": {"this_property": ["r²SCAN+rVV10 single point with electric field gradients (11 atoms, 100 k-points): 34 s on 4 vCPUs (Intel Xeon).", "r²SCAN+rVV10 single point (11 atoms, 100 k-points): 21 s on 16 vCPUs (Intel Xeon).", "Together these used 7.9 vCPU-minutes."]}}